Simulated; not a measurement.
{"formula": "Y2Pd3PtAl2", "space_group": "P3m1", "property": "optical response and colour of a metal", "method": {"name": "r²SCAN", "program": "dft", "known_error": "In our tests on 21 metals, its reflectance near 633 nm missed the measured one by 4 percentage points in the median, but by 19 to 28 in copper, TiN and AuAl₂, and in an earlier test by 38 in VN."}, "notes": ["The spectrum is that of independent particles, without local fields or spin–orbit coupling. The free electrons' damping isn't calculated, but taken as 0.1 eV. The transitions between bands are smeared by 0.1 eV, and their lifetimes, which would smooth peaks and dips, are left out.", "A reflectance is a flat surface's at normal incidence, and the colour is that of its mirror reflection in daylight. They and ε are means over polarisations. The film is free-standing and has that mean ε, and the sunlight is AM1.5G. The sphere is far smaller than the wavelength, and a value for a range is a mean over photon energy. The dip is the lowest clear local minimum from 390 to 750 nm, and its place is only rough.", "The lowest plasmon is taken as the first energy at which ε₁ rises through zero with an ε₂ under 2, or under 5 if that zero is sharp. The strongest peak of energy loss can lie far higher. Over 8 eV ε₁ often grazes zero, so the plasmon can be many eV wide, and another zero could have counted. Its energy hasn't been tested against measurement."], "values": {"unscreened_plasma_energy_of_free_electrons_eV": 4.85, "least_unscreened_plasma_energy_over_polarisations_eV": 3.76, "polarisation_of_plasmon_and_onset": "across c", "lowest_plasmon_eV": 12.96, "interband_onset_eV": null, "reflectance_percent": {"450 nm": 36, "550 nm": 48, "633 nm": 67, "650 nm": 68}, "permittivity_at_633_nm": {"ε1": -7.1, "ε2": 8.6}, "dip_in_reflectance": {"wavelength_nm": 490, "reflectance_percent": 33}, "interband_ε2": {"0.5 eV": 104, "0.75 eV": 45, "1 eV": 24, "1.25 eV": 16, "1.5 eV": 14, "2 eV": 7.9, "3 eV": 9.8, "5 eV": 5.9}, "plasmonic_quality_−ε1/ε2_at_633_nm": 0.82, "colour_CIELAB": {"L*": 76, "a*": 13, "b*": 16, "C*": 21}, "sunlight_absorbed_by_an_opaque_piece_percent": 36, "daylight_through_a_10_nm_film_percent": 50, "width_of_hyperbolic_range_eV": 0.0, "absorption_of_a_small_sphere_in_water_um2_per_um3": {"400 to 700 nm": 27, "700 to 1350 nm": 4.6}, "mean_interband_ε2_from_800_to_2500_nm": 34}, "structure": {"cell": {"a": 4.334, "c": 9.199}, "sites": [["Y", "1a", 0, 0, 0], ["Y", "1b", "1/3", "2/3", 0.4964], ["Pd", "1a", 0, 0, 0.3301], ["Pd", "1a", 0, 0, 0.6697], ["Pd", "1b", "1/3", "2/3", 0.8234], ["Pt", "1b", "1/3", "2/3", 0.1706], ["Al", "1c", "2/3", "1/3", 0.2402], ["Al", "1c", "2/3", "1/3", 0.7462]], "relaxed_in": "r²SCAN", "starting_structure": "a calculated one from the Open Quantum Materials Database"}, "ground_state": {"method": "r²SCAN", "program": "dft", "energy_above_hull_meV_per_atom": 13, "magnetic_order": "none"}, "notes_on_the_results": {"notes": ["The free electrons' plasma energy is 4.85 eV (5.3 across c and 3.8 along c). The plasmon is given for light polarised across c, where the crystal conducts best. That polarisation's ε₁ first rises through zero at 2.47 eV, but with an ε₂ of 5.8 that is too damped to count as a plasmon. The lowest zero that is sharp, or has little loss, is the plasmon at 12.96 eV.", "Up to 8 eV, the mean ε₂ of the transitions between bands has local peaks of 10 at 3.1 eV and 7.3 at 5.5 eV. For light polarised across c, the ε₂ of the transitions between bands is already over 1 at 0.3 eV, the lowest energy that is looked at, so no onset is given. A clear window, in which it stays under 1 just above the plasmon, is looked for only where the plasmon lies under 5 eV.", "At 633 nm, by axis, ε is −8.8 + 5.5i across c and −3.5 + 15i along c. Depending on the polarisation, it reflects 73% across c and 54% along c, a contrast of 19 points.", "Between 0.5 and 5 eV, a small sphere of it in water absorbs with its most prominent peak at 2.24 eV, where its cross-section for each volume is 41 μm² per μm³ and ε is −3.2 + 4.8i for the polarisation that absorbs most. By 5 eV that cross-section has risen further, to 57. The sphere's plasmon needs ε₁ near −3.5 and a small ε₂.", "From 5.66 eV to 7.58 eV, ε₁ is negative for one polarisation and positive for another, and that is the widest of several such stretches. But to count as hyperbolic it has to be larger in size than ε₂ in both, and no such range is 0.05 eV wide. Within that stretch it comes nearest at 5.92 eV, where ε is −2.2 + 6.3i across c and 1.4 + 4.5i along c."]}, "run_times": {"this_property": ["r²SCAN single point with independent-particle optics (8 atoms, 500 k-points, 126 bands, k·p interpolation between the k-points): 1.7 min on 4 vCPUs (AMD EPYC)."]}}